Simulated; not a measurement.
{"formula": "PdAg4Au3", "space_group": "C2/m", "property": "Bader charges", "method": {"name": "r²SCAN, with Bader's analysis of the density", "program": "our DFT code", "known_error": "In our tests on over 100 crystals, our DFT code's and VASP's mean charges of an element differed by 0.01 e in the median, and by about 0.3 e at most, in perchlorates, where our DFT code's match a calculation with all the electrons."}, "notes": ["Sites are numbered by element in the order of the structure's list, and are given only where an element's atoms differ by 0.05 e or more.", "A Bader charge is not an oxidation state: in a salt it's usually smaller, and in an alloy it also counts how the atoms share the space.", "Our own script averages the atoms' charges, and gives any maximum of the density on a bond between two like atoms of a non-metal or metalloid to those atoms.", "Electrons between the atoms, as in an electride, count as an atom's unless the density has a maximum there.", "The values leave out spin–orbit coupling."], "values": {"mean_charges_e": {"Pd": -0.09, "Ag": 0.16, "Au": -0.18}, "charges_of_unlike_sites_e": {"Au1": -0.22, "Au2": -0.16}, "mean_basin_volumes_Å3": {"Pd": 16.5, "Ag": 16.0, "Au": 18.5}}, "structure": {"cell": {"a": 19.553, "b": 2.918, "c": 4.934, "beta": 104.46}, "sites": [["Pd", "2a", 0, 0, 0], ["Ag", "4i", 0.1237, 0, 0.4625], ["Ag", "4i", 0.3774, 0, 0.035], ["Au", "2d", 0, 0.5, 0.5], ["Au", "4i", 0.2499, 0, 0.2493]], "relaxed_in": "r²SCAN", "starting_structure": "a calculated one from the Alexandria database"}, "ground_state": {"method": "r²SCAN", "program": "our DFT code", "energy_above_hull_meV_per_atom": 24, "magnetic_order": "none"}, "run_times": {"this_property": ["Our DFT code, r²SCAN single point with Bader charges (8 atoms, 640 k-points): 14 s on 16 vCPUs (AMD EPYC)."]}}